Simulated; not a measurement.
{"formula": "Li2IrO3", "space_group": "C2/m", "property": "the elastic constants, and the bulk, shear and Young's moduli", "method": {"name": "small strains, starting from the crystal as relaxed in MS2", "program": "VASP 6.6.1", "run_in": "MS2", "as_run": ["VASP strained the relaxed crystal, in MS2."], "in_general": "The cell is strained slightly along each independent direction, its atoms are relaxed, and the elastic constants are read from the stresses, in the ground state's own method and magnetic order. The moduli are Hill's means for a dense polycrystal at 0 K. They say how a perfect crystal gives at first, and nothing of when it yields or breaks. Our DFT code, VASP or ABINIT gives the forces and stresses, and our own scripts fit the constants to them. Outside our DFT code they also relax the atoms, and they correct VASP's stress for its cutoff.", "caveats": ["The ground state's runs didn't search the filling of the open d or f shell, so a state of lower energy, perhaps with a gap, may have been missed."]}, "notes": ["VASP strained the relaxed crystal, in MS2."], "caution": "Some of these results are doubtful; see the notes after them.", "values": {"bulk_modulus_in_GPa": null, "shear_modulus_in_GPa": null, "Young's_modulus_in_GPa": null}, "structure": {"cell": {"a": 4.95, "b": 8.923, "c": 5.091, "beta": 108.41}, "sites": [["Li", "2a", 0, 0, 0], ["Li", "2d", 0, 0.5, 0.5], ["Li", "4g", 0, 0.3392, 0], ["Ir", "4h", 0, 0.1703, 0.5], ["O", "4i", 0.2294, 0, 0.7277], ["O", "8j", 0.2499, 0.1685, 0.2558]], "relaxed_in": "MS2", "starting_structure": "a calculated one from the Open Quantum Materials Database"}, "notes_on_the_results": {"notes": ["Stiffness: a strain of about 2% moves atoms by up to 0.13 Å, which gains up to 18 meV per atom, so the crystal is unstable or nearly so, and there are no reliable elastic constants.", "A linear fit to the stresses all the same gives, in GPa, C₁₁ = 199, C₁₂ = 96.2, C₁₃ = 72.5, C₂₂ = 223, C₂₃ = 73.9, C₃₃ = 202, C₄₄ = 47.2, C₅₅ = 52.9, C₆₆ = −121, C₁₅ = −1.9, C₂₅ = −3.2, C₃₅ = −2.8, C₄₆ = −10.5 (atoms relaxed under strains of about 2%, x along a and y in the plane of a and b). By those the crystal would be mechanically unstable. These numbers may be far off, and don't count as results."]}, "run_times": {"this_calculation": ["The learned potential PET-OMat, finite-difference Hessian to precondition DFT's relaxation, 11 runs (12 atoms): 9 to 13 s each on 4 vCPUs, summing to 2.2 min.", "VASP, MS2 relaxation in a fixed cell for the elastic constants, 11 runs (12 atoms, 1,584 k-points, spin-polarised): from 34 min (5 steps) to 6.2 h (12 steps) on 32 vCPUs, summing to 25 h.", "VASP, MS2 single point for the elastic constants (12 atoms, 1,584 k-points, spin-polarised): 38 min on 16 vCPUs (AMD EPYC).", "Together these used 811 vCPU-hours."]}}